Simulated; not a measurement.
{"formula": "Mn3CP", "space_group": "Cmcm", "property": "magnetocrystalline anisotropy and orbital moments", "method": {"name": "r²SCAN with spin–orbit coupling, in the projected form, by second variation, summed by tetrahedra, without the spins' canting", "program": "dft", "known_error": "On 20 ferromagnetic metals in our tests, given their measured structures and orders, it had the measured easy direction for 16 and the anisotropy constant within a factor of two for 10, but another order can reverse its sign. r²SCAN has no unique form for spins that can tilt. On 60 random magnets with small cells, in the DFT code but with smearing, older PAW data and coarser k-meshes, the spin–orbit part in its multicollinear form, which we trust less, differed from the projected form's by a median of 21%, and had the other sign for 6."}, "notes": ["The anisotropy is for 0 K, and includes the dipolar energy. We haven't tested the orbital moments against measurements.", "The remaining notes are on the crystal's structure and ground state.", "r²SCAN can give a metal moments that are too large, or that the real one lacks, and can choose the wrong order."], "caution": "The crystal's structure or ground state is in some doubt; see the notes after the results.", "values": {"anisotropy_constant_MJ_per_m3": 0.0067, "anisotropy_energy_meV_per_magnetic_atom": 0.0008, "hard_axis": "c", "direction_is_clear_of_the_k_point_error": false, "orbital_moments_μB": {"spins along b": {"Mn1": 0.01, "Mn2": 0.013}, "spins along a": {"Mn1": 0.008, "Mn2": 0.017}}}, "structure": {"cell": {"a": 3.062, "b": 9.902, "c": 7.249}, "sites": [["Mn", "4c", 0, 0.0635, 0.25], ["Mn", "8f", 0, 0.3696, 0.0574], ["C", "4a", 0, 0, 0], ["P", "4c", 0, 0.7409, 0.25]], "relaxed_in": "r²SCAN", "starting_structure": "a calculated one from the Alexandria database"}, "ground_state": {"method": "r²SCAN", "program": "dft", "energy_above_hull_meV_per_atom": 48, "magnetic_order": "antiferromagnetic"}, "notes_on_the_results": {"notes": ["In the calculated order, spins are opposed in all of the Mn2–Mn2 pairs at 2.71 Å and in all of the Mn1–Mn2 pairs at 2.78 Å. An element's sites are numbered as they come in the structure. The real crystal's pattern can be another.", "Spin–orbit coupling is added to the collinear state by second variation. In r²SCAN the spin moments within atomic spheres are Mn1 ±2.07, Mn2 ±2.58, P ±0.05 μB.", "The easiest direction comes out as b. Spins along a cost 0.0008 meV per magnetic atom more, and along c, the hardest, 0.0396. The barrier between the first two is K = 0.0067 MJ/m³, to within about 0.0373 from the k-points and how they are summed. K is too near its error, so which direction is easier isn't settled.", "In meV per magnetic atom, the energy along a less that along b is made of +0.0305 from spin–orbit coupling in second variation with smearing, −0.0022 from removing the smearing and −0.0276 from the dipolar fields between the atoms (without a sample's shape). Half the change in each element's spin–orbit energy is Mn +0.0282, C +0.0002, P +0.0020. That splits what two elements cause together equally between them, and would add up to the first part if second order were exact.", "Orbital moments are means over a site's atoms, projected on orthogonalised (Löwdin) atomic orbitals, in second variation, and positive where parallel to the atom's spin.", "The dipolar part is summed over the spin density of the run without spin–orbit coupling. It leaves out each atom's field on itself, taking an atom to be all the points that lie nearest to it. With touching spheres as the atoms, it would be −0.0249 meV per magnetic atom, in place of −0.0276.", "In its projected form, r²SCAN sees the spin density only along the direction that is being tested, so a tilt of the spins away from that direction has no exchange field. Symmetry lets the spins cant when they lie along some of these directions. The projected form leaves out the energy of that canting, which can exceed the whole anisotropy, and reverse its sign.", "The finest k-mesh has 10,800 points. The directions' energies are summed on it by tetrahedra, which have no smearing but converge more slowly with the k-mesh. The density, the spin and orbital moments and the elements' shares have a Gaussian smearing of 0.1 eV. The PAW data and the cutoff, of 528 eV, are the defaults of the DFT code.", "The remaining notes are on the crystal's structure and ground state.", "Against the structure on which the magnetic orders were first compared, the lowest one's relaxation strains the crystal by up to 1.4% and shifts atoms by up to 0.06 Å."]}, "run_times": {"this_property": ["r²SCAN single point (10 atoms, 400 k-points, spin-polarised): 55 s on 4 vCPUs (Intel Xeon).", "NumPy and SciPy, dipolar sum over the spin density: 6 s on 4 vCPUs (Intel Xeon).", "r²SCAN single point with force-theorem magnetic anisotropy, continued from the converged state, 2 runs (10 atoms, 400 k-points, spin-polarised): 7.3 min (3,200-point k-mesh for the non-self-consistent bands) and 18 min (10,800-point k-mesh for the non-self-consistent bands) on 4 vCPUs (Intel Xeon).", "Together these used 1.7 vCPU-hours."]}}